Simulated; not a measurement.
{"formula": "BaAu6Al", "space_group": "R-3m", "property": "Mössbauer parameters", "of": {"nucleus": "197Au"}, "method": {"name": "r²SCAN", "program": "dft", "known_error": "Those of linear gold(I) were 11 to 38% too small, and those of square-planar gold(III) up to 1.9 mm/s off, most of all where the measured one is near zero."}, "notes": ["Spin–orbit coupling is left out, which can move the gradients at and beside Au. In our tests it moved some heavy elements' by next to nothing, and Bi's in Bi₂Se₃ by over half.", "The line was fitted to shifts from −1.47 to +2.45 mm/s, so one outside that range may be further off."], "values": {"sites": {"Au": {"isomer_shift_mm_per_s": null, "quadrupole_splitting_mm_per_s": -1.3, "Vzz_1e21_V_per_m2": -12.2, "asymmetry": 0.17, "Vzz_axis": "towards a neighbouring Al"}}}, "structure": {"cell": {"a": 6.891, "c": 13.143}, "sites": [["Ba", "3a", 0, 0, 0], ["Au", "18h", 0.1341, 0.8659, 0.2312], ["Al", "3b", 0, 0, 0.5]], "relaxed_in": "r²SCAN", "starting_structure": "a calculated one from the Alexandria database"}, "ground_state": {"method": "r²SCAN", "program": "dft", "energy_above_hull_meV_per_atom": 51, "magnetic_order": "none"}, "notes_on_the_results": {"notes": ["The parameters are for atoms at rest. Velocities are for the γ ray of 77.3 keV. The splitting has the sign of eQVzz, for the ground level's tabulated quadrupole moment Q of +547 mb (Stone, IAEA, INDC(NDS)-0833, 2021).", "At Au the isomer shift comes out as +3.46 mm/s.", "By Löwdin's projections in the DFT code, Au's d orbitals hold 9.73 electrons, and dxy + dx²−y² − (dxz + dyz)/2 − dz² is +0.07, with z along the axis of Vzz. These counts move charge from anions to cations, so they compare only between sites with like neighbours, and to about 0.03 electron. A positive imbalance makes Vzz more positive, but uneven p orbitals, which aren't counted, often outweigh it.", "The isomer shift is against a source in Pt, from the density at the nucleus by a straight line that is fitted to the measured shifts of 12 sites. It misses those by nearly a fifth of their range, so the shift isn't given as a value."]}, "run_times": {"this_property": ["r²SCAN single point with electric field gradients (8 atoms, 2,160 k-points): 72 s on 4 vCPUs (Intel Xeon).", "r²SCAN single point with electric field gradients on a coarser k-mesh as a check (8 atoms, 11×11×11 k-mesh): 1.8 min on 4 vCPUs (Intel Xeon).", "r²SCAN single point (8 atoms, 676 k-points): 25 s on 4 vCPUs (AMD EPYC).", "Together these used 14 vCPU-minutes."]}}